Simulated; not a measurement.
{"formula": "Co2O(PO4)", "space_group": "C2/c", "property": "effective masses", "method": {"name": "r²SCAN+U without spin–orbit coupling or phonons, as the bare bands' conductivity masses, averaged over each edge's carriers at 300 K", "program": "The DFT code and BoltzTraP2 26.3.1"}, "notes": ["A carrier's mass is the harmonic mean over directions.", "The distance to the next band is the least at one k-point, among the states within 0.1 eV of the edge.", "The moments are held in their order, which a real crystal may have lost at 300 K. Another order, even of nearly the same energy, can halve or double a heavy mass.", "These masses can depend strongly on the U, and with the same U two codes differed by a quarter in one of our tests. Real carriers in such a crystal may hop as small polarons, which are left out.", "Coordinates of k are in the reciprocal axes of the conventional cell.", "The remaining notes are on the crystal's structure and ground state.", "In our tests on oxides, the gap in r²SCAN with a U missed measured ones by 0.5 eV on average, and was about as often too wide as too narrow.", "r²SCAN+U can choose the wrong magnetic order, or give one to a crystal that really has none."], "caution": "Some of these results are doubtful; see the notes after them.", "structure": {"cell": {"a": 7.55, "b": 7.575, "c": 6.999, "beta": 120.05}, "sites": [["Co", "4a", 0, 0, 0], ["Co", "4c", 0.25, 0.25, 0], ["P", "4e", 0, 0.381, 0.25], ["O", "4e", 0, 0.9049, 0.25], ["O", "8f", 0.0322, 0.2614, 0.0927], ["O", "8f", 0.1878, 0.4978, 0.8664]], "relaxed_in": "r²SCAN+U (U = 2.3 eV on Co)", "starting_structure": "a calculated one from the Materials Project"}, "values": {"electron_mass_mₑ": 5.8, "electron_masses_by_direction_mₑ": {"at 8° from c": 2.7, "along b": 12, "at 8° from the normal to the bc plane": 17}, "electron_density_of_states_mass_mₑ": 9.4, "effective_density_of_conduction_states_at_300_K_per_cm3": 7.3e+20, "conduction_bottom_at": "zone-boundary point k = (0.5, 0.5, −0.5)", "distance_to_the_next_conduction_band_of_its_spin_eV": 0.05, "hole_mass_mₑ": 2.2, "hole_masses_by_direction_mₑ": {"at 14° from c": 1.3, "along b": 2.8, "at 14° from the normal to the bc plane": 5.1}, "hole_density_of_states_mass_mₑ": 3.8, "effective_density_of_valence_states_at_300_K_per_cm3": 1.9e+20, "valence_top_at": "zone-boundary point k = (0.5, 0.5, −0.5)", "distance_to_the_next_valence_band_of_its_spin_eV": 0.13}, "ground_state": {"method": "r²SCAN+U", "program": "dft", "energy_above_hull_meV_per_atom": 20, "magnetic_order": "antiferromagnetic", "kind_of_order_is_decided_in_this_method": false}, "notes_on_the_results": {"notes": ["HSE06 puts the valence top at zone-boundary point k = (0, 1, 0), so the holes' masses may differ from these.", "The gap of these bands, 1.27 eV, is well under HSE06's, 2.29, but HSE06 can overstate the gaps of such compounds, so either may be the nearer."], "on_the_method": {"known_error": "We have no test on magnets or on bands as narrow as its electrons', whose masses depend strongly on the functional and the U, and whose real carriers often hop as small polarons."}}, "run_times": {"this_property": ["r²SCAN+U single point with band energies, 5 runs (16 atoms, 243 k-points, spin-polarised): from 38 s (bands at 277 k-points) to 52 s (bands at 320 k-points) on 16 vCPUs (AMD EPYC), summing to 3.6 min.", "BoltzTraP2, band interpolation and Boltzmann transport (16 atoms, 10 bands, 681 irreducible k-points): 24 s on 4 vCPUs (AMD EPYC).", "Together these used 60 vCPU-minutes."]}}